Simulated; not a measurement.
{"formula": "SrSe", "space_group": "Fm-3m", "property": "the optical frequencies, with the atoms that move in each", "method": {"name": "lattice dynamics at Γ, starting from the crystal as relaxed in HSEsol", "program": "our DFT code", "run_in": "HSEsol", "as_run": ["Our DFT code calculated the vibrations at Γ by perturbation theory in HSEsol, for the relaxed crystal."], "in_general": "The harmonic frequencies at the zone centre of the primitive cell are calculated in the ground state's own method and magnetic order, for a metal or an insulator. They leave out the longitudinal shift, anharmonicity and the rest of the zone, so they can't show that a crystal is stable. Against 15 or more crystals' measurements, r²SCAN's and HSE06's highest frequency was typically 2 or 3% off, more if soft. Our DFT code gives the force constants, or VASP the forces on displaced atoms, from which our own scripts take them. The scripts impose the crystal's symmetry and the acoustic sum rule, and find the modes."}, "notes": ["Our DFT code calculated the vibrations at Γ by perturbation theory in HSEsol, for the relaxed crystal."], "structure": {"cell": {"a": 6.204}, "sites": [["Sr", "4a", 0, 0, 0], ["Se", "4b", 0.5, 0.5, 0.5]], "relaxed_in": "HSEsol", "starting_structure": "a measured one from the Crystallography Open Database"}, "values": {"lowest_optical_vibration_at_Γ_in_cm⁻¹": 140, "highest_vibration_at_Γ_without_the_longitudinal_shift_in_cm⁻¹": 140}, "notes_on_the_results": {"notes": ["Optical vibrations at Γ in cm⁻¹: 140 (×3). Its kinetic energy is 53% Se and 47% Sr. In a polar crystal these are the transverse frequencies.", "Each element's frequency in cm⁻¹, if one of its atoms moved in every primitive cell, all in step, with the other atoms held, as a root mean square over sites and directions: Sr 96 and Se 101. The root mean square of all the frequencies at Γ, with the three acoustic ones as zero, is 99 cm⁻¹."]}, "run_times": {"this_calculation": ["Our DFT code, HSEsol DFPT Γ-point phonons with their ground state (2 atoms, 6×6×6 k-mesh): 26 s on 16 vCPUs (Intel Xeon)."]}}